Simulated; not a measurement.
{"formula": "TmHg", "space_group": "Pm-3m", "property": "Raman spectrum", "method": {"name": "harmonic modes at Γ, from force constants by perturbation theory in r²SCAN", "program": "Our DFT code, with our own scripts for the modes and their symmetries", "known_error": "In our tests on 8 metals, half of 23 measured Raman lines were met within 2.1%, but three were 13 to 15% off."}, "notes": ["The k-points can move a metal's low modes far: in our tests a denser mesh raised one by half in one metal, and made a large imaginary one real in another.", "Our tests of these vibrations against measurement had no crystal with a partly filled 4f shell in the core.", "The values leave out spin–orbit coupling.", "The remaining notes are on the crystal's structure and ground state.", "Tm is calculated as trivalent, with its 4f electrons held in the core, so their moment and levels are left out. Its PAW file is pslibrary's, regenerated with an added f projector that was set by agreement with VASP.", "The ground state's values with spin–orbit coupling are our DFT code's without it, plus the changes that VASP finds in r²SCAN, since our DFT code can't add it with our PAW files that hold 4f electrons in the core."], "values": {"lines_allowed_by_symmetry": 0, "strongest_line_cm-1": null, "strongest_line_percent_of_area": null, "strongest_line_efficiency_1e-9_per_cm_per_sr": 0, "total_efficiency_1e-9_per_cm_per_sr": 0, "lines": [], "optical_modes_by_where_symmetry_allows_them": {"infrared": "T1u"}}, "structure": {"cell": {"a": 3.639}, "sites": [["Tm", "1a", 0, 0, 0], ["Hg", "1b", 0.5, 0.5, 0.5]], "relaxed_in": "r²SCAN", "starting_structure": "a measured one from the Crystallography Open Database"}, "ground_state": {"method": "r²SCAN", "program": "our DFT code", "energy_above_hull_meV_per_atom": 0, "magnetic_order_without_4f_moments": "none"}, "notes_on_the_results": {"notes": ["There is no first-order Raman line. Weaker scattering by pairs of phonons isn't calculated.", "A separate calculation of its harmonic spectrum, by frozen waves, found no imaginary mode at its own wavevectors."]}, "run_times": {"this_property": ["Our DFT code, r²SCAN DFPT Γ-point phonons with their ground state (2 atoms, 4,394 k-points): 27 s on 16 vCPUs (AMD EPYC)."]}}